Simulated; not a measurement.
{"series": "the step H in the O vacancy → the vacancy + H on a nearby anion, in a cell of charge +1, at the O vacancy of amorphous In₃GaZn₂O₈ in a stack of amorphous HfO₂ on amorphous In₃GaZn₂O₈, by its depth at interface 1, amorphous In₃GaZn₂O₈ under amorphous HfO₂", "what_changes": "its depth, and with it the local bonds and strain, which differ from site to site", "about": "These values are gathered from the members' own records, and the series may have further members that aren't given here. A pair of members is compared in the methods that have both. The methods disagree on it if two put it in opposite orders, each by more than any stated margin, and it's otherwise too close to tell if one is within that margin. Signs are counted likewise. A percentage is null where the mean size is within the margin. Agreement between methods doesn't show that they're right.", "quantities": [{"quantity": "the barrier from the start, in eV", "methods_and_checks": ["Plane-wave PAW DFT, with waves that fade out about a cutoff of 510 eV and end at 561, the one k-point (¼, ¼, ¼) and 0.01 eV of Gaussian smearing. A learned potential proposed each route, and r²SCAN and HSE06 each relaxed its ends and its elastic band, unless a member's note says otherwise. The other hybrids are single points on HSE06's path, and the other functionals on r²SCAN's. Each member has its own lowest route, so the partner atoms can differ, as well as what the series changes. A route has a start and an end. Each is this route's own local minimum, with the reactants or the products side by side, and their lowest form can lie well under it. Against 10 measured activation energies of H₂'s reaction with dangling bonds and of the H's loss, with zero-point terms, HSE06 was 0.35 eV off on average (16% of their size). That missed our marks, but beat predicting no change between like cases. The others' mean misses were: HISS 0.36 eV (17%), r²SCAN 0.39 eV (18%). At the Si and Ge of a channel, its barriers counted from H₂ in the gas were on average 0.33 eV too low (21%), and its energies to free an H atom 0.48 eV too high (18%). Some of the measured barriers count from H₂ dissolved in the oxide, which could move that first error by 0.1 eV (6%) either way. Those are all in Si, SiGe, SiC or SiO₂, and no other material's, passivant's or step's energy was checked."], "members": [{"member": "at a depth of 0.5 Å (O257, which was bonded to one Ga, one Hf and one Zn)", "note": "In r²SCAN another route's end, with the products placed otherwise, lies 0.14 eV under this one's, so the barrier from there is that much higher.", "HSE06": 1.41, "HISS": 1.56, "r²SCAN": 1.4}, {"member": "at a depth of 1.2 Å (O213, which was bonded to two In and one Hf)", "note": "In r²SCAN another route's end, with the products placed otherwise, lies 0.71 eV under this one's, so the barrier from there is that much higher.", "HSE06": 0.88, "HISS": 1.08, "r²SCAN": 0.84}, {"member": "at a depth of 2.9 Å (O227, which was bonded to two Ga and two In)", "note": "In r²SCAN another route's end, with the products placed otherwise, lies 0.38 eV under this one's, so the barrier from there is that much higher. The two paths differ in whether In26–H261 changes, so some of the functionals' spread may come from that.", "HSE06": 1.19, "HISS": 1.4, "r²SCAN": 1.18}, {"member": "at a depth of 6.4 Å (O65, which was bonded to two In, one Ga and one Zn)", "note": "The two paths differ in whether Zn49–O99 changes, so some of the functionals' spread may come from that.", "HSE06": 1.27, "HISS": 1.39, "r²SCAN": 1.32}], "agreement": {"margin": 0.05, "all methods": {"on_each_member's_sign": {"agree": 4, "disagree": 0}, "on_each_pair's_order": {"agree": 5, "disagree": 0, "too_close_to_tell": 1}}, "HISS against HSE06": {"on_each_member's_sign": {"agree": 4, "disagree": 0}, "on_each_pair's_order": {"agree": 5, "disagree": 0, "too_close_to_tell": 1}, "mean_difference": 0.17, "mean_absolute_difference_as_percent_of_the_mean_size": 14.3, "mean_absolute_difference_in_changes_between_members_as_percent_of_their_mean_size": 19.2}, "r²SCAN against HSE06": {"on_each_member's_sign": {"agree": 4, "disagree": 0}, "on_each_pair's_order": {"agree": 6, "disagree": 0}, "mean_difference": -0.0025, "mean_absolute_difference_as_percent_of_the_mean_size": 2.3, "mean_absolute_difference_in_changes_between_members_as_percent_of_their_mean_size": 16.2}}}, {"quantity": "the reverse barrier, in eV", "methods_and_checks": ["Plane-wave PAW DFT, with waves that fade out about a cutoff of 510 eV and end at 561, the one k-point (¼, ¼, ¼) and 0.01 eV of Gaussian smearing. A learned potential proposed each route, and r²SCAN and HSE06 each relaxed its ends and its elastic band, unless a member's note says otherwise. The other hybrids are single points on HSE06's path, and the other functionals on r²SCAN's. Each member has its own lowest route, so the partner atoms can differ, as well as what the series changes. A route has a start and an end. Each is this route's own local minimum, with the reactants or the products side by side, and their lowest form can lie well under it. Against 10 measured activation energies of H₂'s reaction with dangling bonds and of the H's loss, with zero-point terms, HSE06 was 0.35 eV off on average (16% of their size). That missed our marks, but beat predicting no change between like cases. The others' mean misses were: HISS 0.36 eV (17%), r²SCAN 0.39 eV (18%). At the Si and Ge of a channel, its barriers counted from H₂ in the gas were on average 0.33 eV too low (21%), and its energies to free an H atom 0.48 eV too high (18%). Some of the measured barriers count from H₂ dissolved in the oxide, which could move that first error by 0.1 eV (6%) either way. Those are all in Si, SiGe, SiC or SiO₂, and no other material's, passivant's or step's energy was checked."], "members": [{"member": "at a depth of 0.5 Å (O257, which was bonded to one Ga, one Hf and one Zn)", "note": "In r²SCAN another route's end, with the products placed otherwise, lies 0.14 eV under this one's, so the barrier from there is that much higher.", "HSE06": 1.32, "HISS": 1.4, "r²SCAN": 1.26}, {"member": "at a depth of 1.2 Å (O213, which was bonded to two In and one Hf)", "note": "In r²SCAN another route's end, with the products placed otherwise, lies 0.71 eV under this one's, so the barrier from there is that much higher.", "HSE06": 0.76, "HISS": 0.78, "r²SCAN": 0.65}, {"member": "at a depth of 2.9 Å (O227, which was bonded to two Ga and two In)", "note": "In r²SCAN another route's end, with the products placed otherwise, lies 0.38 eV under this one's, so the barrier from there is that much higher. The two paths differ in whether In26–H261 changes, so some of the functionals' spread may come from that.", "HSE06": 0.88, "HISS": 0.9, "r²SCAN": 0.76}, {"member": "at a depth of 6.4 Å (O65, which was bonded to two In, one Ga and one Zn)", "note": "The two paths differ in whether Zn49–O99 changes, so some of the functionals' spread may come from that.", "HSE06": 0.68, "HISS": 0.74, "r²SCAN": 0.54}], "agreement": {"margin": 0.05, "all methods": {"on_each_member's_sign": {"agree": 4, "disagree": 0}, "on_each_pair's_order": {"agree": 5, "disagree": 0, "too_close_to_tell": 1}}, "HISS against HSE06": {"on_each_member's_sign": {"agree": 4, "disagree": 0}, "on_each_pair's_order": {"agree": 5, "disagree": 0, "too_close_to_tell": 1}, "mean_difference": 0.045, "mean_absolute_difference_as_percent_of_the_mean_size": 4.9, "mean_absolute_difference_in_changes_between_members_as_percent_of_their_mean_size": 10.8}, "r²SCAN against HSE06": {"on_each_member's_sign": {"agree": 4, "disagree": 0}, "on_each_pair's_order": {"agree": 6, "disagree": 0}, "mean_difference": -0.108, "mean_absolute_difference_as_percent_of_the_mean_size": 11.8, "mean_absolute_difference_in_changes_between_members_as_percent_of_their_mean_size": 12.3}}}, {"quantity": "the reaction energy, in eV", "methods_and_checks": ["Plane-wave PAW DFT, with waves that fade out about a cutoff of 510 eV and end at 561, the one k-point (¼, ¼, ¼) and 0.01 eV of Gaussian smearing. A learned potential proposed each route, and r²SCAN and HSE06 each relaxed its ends and its elastic band, unless a member's note says otherwise. The other hybrids are single points on HSE06's path, and the other functionals on r²SCAN's. Each member has its own lowest route, so the partner atoms can differ, as well as what the series changes. A route has a start and an end. Each is this route's own local minimum, with the reactants or the products side by side, and their lowest form can lie well under it. Against 10 measured activation energies of H₂'s reaction with dangling bonds and of the H's loss, with zero-point terms, HSE06 was 0.35 eV off on average (16% of their size). That missed our marks, but beat predicting no change between like cases. The others' mean misses were: HISS 0.36 eV (17%), r²SCAN 0.39 eV (18%). At the Si and Ge of a channel, its barriers counted from H₂ in the gas were on average 0.33 eV too low (21%), and its energies to free an H atom 0.48 eV too high (18%). Some of the measured barriers count from H₂ dissolved in the oxide, which could move that first error by 0.1 eV (6%) either way. Those are all in Si, SiGe, SiC or SiO₂, and no other material's, passivant's or step's energy was checked."], "members": [{"member": "at a depth of 0.5 Å (O257, which was bonded to one Ga, one Hf and one Zn)", "note": "In r²SCAN another route's end, with the products placed otherwise, lies 0.14 eV under this one's, so the barrier from there is that much higher.", "HSE06": 0.09, "HISS": 0.16, "r²SCAN": 0.14}, {"member": "at a depth of 1.2 Å (O213, which was bonded to two In and one Hf)", "note": "In r²SCAN another route's end, with the products placed otherwise, lies 0.71 eV under this one's, so the barrier from there is that much higher.", "HSE06": 0.13, "HISS": 0.3, "r²SCAN": 0.19}, {"member": "at a depth of 2.9 Å (O227, which was bonded to two Ga and two In)", "note": "In r²SCAN another route's end, with the products placed otherwise, lies 0.38 eV under this one's, so the barrier from there is that much higher. The two paths differ in whether In26–H261 changes, so some of the functionals' spread may come from that.", "HSE06": 0.32, "HISS": 0.5, "r²SCAN": 0.42}, {"member": "at a depth of 6.4 Å (O65, which was bonded to two In, one Ga and one Zn)", "note": "The two paths differ in whether Zn49–O99 changes, so some of the functionals' spread may come from that.", "HSE06": 0.6, "HISS": 0.65, "r²SCAN": 0.77}], "agreement": {"margin": 0.05, "all methods": {"on_each_member's_sign": {"agree": 4, "disagree": 0}, "on_each_pair's_order": {"agree": 5, "disagree": 0, "too_close_to_tell": 1}}, "HISS against HSE06": {"on_each_member's_sign": {"agree": 4, "disagree": 0}, "on_each_pair's_order": {"agree": 5, "disagree": 0, "too_close_to_tell": 1}, "mean_difference": 0.118, "mean_absolute_difference_as_percent_of_the_mean_size": 41.2, "mean_absolute_difference_in_changes_between_members_as_percent_of_their_mean_size": 28.5}, "r²SCAN against HSE06": {"on_each_member's_sign": {"agree": 4, "disagree": 0}, "on_each_pair's_order": {"agree": 5, "disagree": 0, "too_close_to_tell": 1}, "mean_difference": 0.095, "mean_absolute_difference_as_percent_of_the_mean_size": 33.3, "mean_absolute_difference_in_changes_between_members_as_percent_of_their_mean_size": 23.3}}}]}